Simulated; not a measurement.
{"formula": "La2Pd3Ga4Si", "space_group": "P-4m2", "property": "optical response and colour of a metal", "method": {"name": "r²SCAN", "program": "dft", "known_error": "In our tests on 21 metals, its reflectance near 633 nm missed the measured one by 4 percentage points in the median, but by 19 to 28 in copper, TiN and AuAl₂, and in an earlier test by 38 in VN."}, "notes": ["The spectrum is that of independent particles, without local fields or spin–orbit coupling. The free electrons' damping isn't calculated, but taken as 0.1 eV. The transitions between bands are smeared by 0.1 eV, and their lifetimes, which would smooth peaks and dips, are left out.", "A reflectance is a flat surface's at normal incidence, and the colour is that of its mirror reflection in daylight. They and ε are means over polarisations. The film is free-standing and has that mean ε, and the sunlight is AM1.5G. The sphere is far smaller than the wavelength, and a value for a range is a mean over photon energy.", "r²SCAN misplaces the f levels of La, so the transitions from or to them are unreliable.", "The lowest plasmon is taken as the first energy at which ε₁ rises through zero with an ε₂ under 2, or under 5 if that zero is sharp. The strongest peak of energy loss can lie far higher. Over 8 eV ε₁ often grazes zero, so the plasmon can be many eV wide, and another zero could have counted. Its energy hasn't been tested against measurement."], "values": {"unscreened_plasma_energy_of_free_electrons_eV": 4.15, "least_unscreened_plasma_energy_over_polarisations_eV": 2.5, "polarisation_of_plasmon_and_onset": "across c", "lowest_plasmon_eV": 13.01, "interband_onset_eV": null, "reflectance_percent": {"450 nm": 51, "550 nm": 55, "633 nm": 59, "650 nm": 60}, "permittivity_at_633_nm": {"ε1": -6.0, "ε2": 18}, "interband_ε2": {"0.5 eV": 78, "0.75 eV": 55, "1 eV": 32, "1.25 eV": 26, "1.5 eV": 22, "2 eV": 17, "3 eV": 9.1, "5 eV": 7.7}, "plasmonic_quality_−ε1/ε2_at_633_nm": 0.33, "colour_CIELAB": {"L*": 79, "a*": 0, "b*": 5, "C*": 5}, "sunlight_absorbed_by_an_opaque_piece_percent": 39, "daylight_through_a_10_nm_film_percent": 28, "width_of_hyperbolic_range_eV": 0.0, "absorption_of_a_small_sphere_in_water_um2_per_um3": {"400 to 700 nm": 20, "700 to 1350 nm": 5.5}, "mean_interband_ε2_from_800_to_2500_nm": 40}, "structure": {"cell": {"a": 4.336, "c": 10.378}, "sites": [["La", "2g", 0, 0.5, 0.2506], ["Pd", "1a", 0, 0, 0], ["Pd", "2g", 0, 0.5, 0.6273], ["Ga", "1c", 0.5, 0.5, 0.5], ["Ga", "1d", 0, 0, 0.5], ["Ga", "2g", 0, 0.5, 0.8662], ["Si", "1b", 0.5, 0.5, 0]], "relaxed_in": "r²SCAN", "starting_structure": "a calculated one from the Alexandria database"}, "ground_state": {"method": "r²SCAN", "program": "dft", "energy_above_hull_meV_per_atom": 80, "magnetic_order": "none"}, "notes_on_the_results": {"notes": ["The free electrons' plasma energy is 4.15 eV (4.8 across c and 2.5 along c). The plasmon is given for light polarised across c, where the crystal conducts best. With the transitions between bands, the lowest plasmon lies at 13.01 eV, where that polarisation's ε₁ rises through zero and ε₂, with the free electrons' part, is 0.78.", "For light polarised across c, the ε₂ of the transitions between bands is already over 1 at 0.3 eV, the lowest energy that is looked at, so no onset is given. A clear window, in which it stays under 1 just above the plasmon, is looked for only where the plasmon lies under 5 eV.", "The absorption of a small sphere of it in water has no strong, clear peak between 0.5 and 5 eV, but rises to 66 μm² per μm³ by 5 eV. The sphere's plasmon needs ε₁ near −3.5 and a small ε₂.", "From 2.96 eV to 3.77 eV, ε₁ is negative for one polarisation and positive for another, and that is the widest of several such stretches. But to count as hyperbolic it has to be larger in size than ε₂ in both, and no such range is 0.05 eV wide. Within that stretch it comes nearest at 3.24 eV, where ε is −1.2 + 9.2i across c and 1.3 + 10i along c."]}, "run_times": {"this_property": ["r²SCAN single point with independent-particle optics (10 atoms, 294 k-points, 147-point k-mesh for the optics, 165 bands, k·p interpolation between the k-points): 64 s on 4 vCPUs (AMD EPYC)."]}}